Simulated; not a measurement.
{"fragment": "SiH3Cl", "formula": "SiH3Cl", "covered_by": "tmm*, 2 in the cell, or 2.1 a nm²", "abbreviations": {"tmm": "trimethylenemethane, C4H6"}, "face": "CsCl-type RuSi(110)", "about": "Part of a network of reactions for the thermal atomic layer deposition of RuSi on itself. The slab was cut from the crystal at rev-vdW-DF2's lattice (a = 2.931 Å), and is 6.3 Å thick, with its lowest 50% of atoms held and Ru and Si outermost. In rev-vdW-DF2 it had the lowest surface energy of 8 endings of 5 low-index faces that aren't polar, each in its smallest cell, at chemical potentials midway between those of the film's equilibria with its two neighbouring solids. In rev-vdW-DF2's tests of this slab with Cl, CO and an adatom, a finer k-mesh than the energies' moved an energy of adsorption by up to 0.03 eV (1.5%), a wider cell (where the site was the same) by 0.02 eV (1.1%), and more held layers by 0.04 eV (2.2%), where the percentages are of those energies' mean size. The film is taken to be this form of the crystal, though it may grow in another, or be amorphous.", "method": "Plane-wave PAW DFT in our DFT code. rev-vdW-DF2 made the structures and vibrations, from starts that learned potentials proposed, and r²SCAN+rVV10, optB88-vdW and RPBE are single points on those structures. optB88-vdW is close kin to rev-vdW-DF2, so their agreement shows little. RPBE has no dispersion, so it binds large fragments too weakly, to the slab and to each other. A star marks what is adsorbed. Energies are electronic, with no zero-point energy unless they say so. PET-MAD ran with D3 dispersion. The slab is Ru32Si32, with its lowest 32 atoms held, in a cell of 0.97 nm² by 25 Å, with a dipole correction. Its k-mesh is 2×2 shifted for structures and 3×3 for energies, which are extrapolated from a Gaussian smearing of 0.2 eV. Each energy had a search for lower electronic states. rev-vdW-DF2's also tested for a magnet, and the other methods have spin only where it found one. In a bond or a structure the slab's atoms are marked (s) and the layer's (l), and z is from the slab's highest atom under the layer alone. Atoms count as bonded within 1.22 times the sum of their covalent radii plus 0.1 Å, and hollows of different stacking aren't told apart. Wavenumbers are with the slab held still, so by the reduced mass the stretch of a bond to one of its atoms is too low, by up to about half where that atom is much the lighter. The layer is held still too, so the stretch of a heavy atom's bond to one of its light atoms can be several times too low. The layer's copies are spectators, and whatever the equation names is added to them. Every structure has that same count, which stay whole on the slab but are arranged anew, and its energy is taken against the layer alone, as its own search arranged it, which needn't be the lowest way. What is added can squeeze the spectators into the rest of a small cell, which can cost more than on a wide face at this coverage. Only a metal atom that is added, bare or in a complex, may bond to spectators, and not if one of its ligands is their like. Any other bond to one counts as another species, and so as another step. Whether such a layer would form, or last at a process's temperature, isn't tested here.", "the_layer_alone_in_rev-vdW-DF2": {"copies_by_their_bonds": {"C to 1 Ru (×2); C to 1 Si": 2}}, "known_errors": ["Against 9 binding energies of H, O and small molecules on Ru, Rh and Ir, derived from measurements, the mean absolute error was 0.33 eV (29% of the mean size) in rev-vdW-DF2, 0.49 (43%) in r²SCAN+rVV10, 0.33 (29%) in optB88-vdW and 0.29 (25%) in RPBE. In rev-vdW-DF2, all of them were too strong. RPBE's error is mostly that of NH₃ and two alkanes, which it binds too weakly or not at all. In rev-vdW-DF2, 7 differences between them of over 0.2 eV (0.61 on average) were 25% off, and 100% had the right sign. So rev-vdW-DF2 missed our pass mark (0.2 eV and 25%, with differences under 50% off and 85% right in sign). Trends between faces are barely tested. No measured case had a halogen, a precursor or a large ligand, or was on Mo or a compound.", "That check is of clean faces. Among spectators only two values were checked, water's binding among O on Ru and CO's barrier to burning among O on Rh (with 0.44 of a layer, against the measured 0.5), and the mean absolute error was 0.18 eV (20% of the mean size) in rev-vdW-DF2, 0.33 (37%) in r²SCAN+rVV10, 0.18 (21%) in optB88-vdW and 0.27 (30%) in RPBE. These are too few for a pass.", "A lower arrangement may exist. A fragment that is no step's reactant has seldom had such a start.", "Of 161 random states and tops on covered faces, a search twice as long from another seed found one lower by over 0.1 eV for 29 (18%), by 1.12 eV at most, and only a higher one for 25. It found one for 1 of the 2 that had none.", "In 14 random cases with no spin in the narrower cells, VASP's r²SCAN+rVV10 gave the saddles' heights over their two ends within 0.008 eV of this program's on average (1.0% of their mean size), and 0.04 eV at worst."], "search": "The learned potential PET-MAD relaxed 56 starts, and then 32 changes to the lowest. The starts brought the free molecule down onto the layer or into a hole in it, or took its poses from the clean face, so a lower form may lie behind a barrier. Some were set aside, as it broke up (15 starts). Another learned potential relaxed the lowest again. DFT relaxed 5 of the proposed structures.", "reaction": "SiH3Cl(g) → SiH3Cl*", "its_energy_eV": {"covered": {"rev-vdW-DF2": -1.75, "r²SCAN+rVV10": -1.93, "optB88-vdW": -1.59, "RPBE": -0.84, "range": "1.09 eV, 71% of their mean size (0.34 eV without RPBE)", "signs": "agree"}}, "entrance": "PET-MAD pressed the molecule through the layer onto the slab and lifted it off in several ways, and DFT relaxed only the highest point of the lowest one or two, with the height of its centre held and springs that keep its bonds from stretching far, which can raise it. A point whose layer then moved by over 0.8 Å is passed over, so the easiest way in may be lower. It lay 4.1 Å from the slab, and at -0.26 eV against the free molecule in rev-vdW-DF2. So no clear barrier over the gas was seen, but the potential may hide one further in. The layer moved by up to 0.5 Å in that relaxation, so a point further in may lie higher.", "in_rev-vdW-DF2": {"bonded": "Si to 2 Ru and 1 Si; H to 1 Ru (×2)", "bonds_to_the_slab_Å": {"Si1–Ru(s)": [2.39, 2.39], "Si1–Si(s)": [2.84], "H2–Ru(s)": [1.67], "H3–Ru(s)": [1.67]}, "own_bonds_Å": {"Si1–H2": 1.88, "Si1–H3": 1.88, "Si1–H4": 1.49, "Si1–Cl5": 2.11}, "bader_charge_e": -0.02, "bader_charges_e": {"Si1": 1.91, "H2": -0.26, "H3": -0.26, "H4": -0.65, "Cl5": -0.75}, "work_function_eV": {"the_layer_alone": 4.26, "with_it": 4.43}, "wavenumbers_cm-1": "78 97 156 230 303 339 358 483 599 696 729 840 1773 1781 2154", "to_the_nearest_spectators_Å": ["H4–H(l) 2.13", "Cl5–H(l) 2.59"], "structure_Å": "Si1 0.00 0.00 1.68; H2 -1.00 -1.57 1.43; H3 1.15 1.47 1.42; H4 -1.01 0.72 2.51; Cl5 1.14 -0.81 3.26; Si(s) -1.56 1.10 -0.42; Ru(s) -0.68 -1.32 -0.19; Ru(s) 1.02 1.08 -0.19; H(l) -1.67 2.73 2.26; H(l) 3.54 -0.95 2.27"}, "notes": ["So that value says nothing of the layer's effect, and isn't given."], "doubts": ["Some of these results are doubtful; see the notes after them."], "notes_on_the_results": {"doubts": ["On PET-MAD 15 of 56 starts of SiH3Cl* broke up, so it may split where it reaches the slab, as most of those starts put it in a ready hole in the layer. Its state is only the lowest that stayed whole."]}, "run_times": ["a search for a fragment's layers with the learned potential PET-MAD (124 atoms): 1,858 s on 16 vCPUs (AMD EPYC).", "anneals by molecular dynamics, and relaxations with a learned potential, and not DFT (84 atoms): 142 s on one shared H100.", "relaxations with a learned potential, and not DFT, 2 runs (84 to 89 atoms): 1 s each on one shared H100.", "rev-vdW-DF2 relaxation of a slab in our DFT code, 10 runs (84 to 89 atoms): 80 to 237 s each on 16 vCPUs (AMD EPYC, Intel Xeon).", "rev-vdW-DF2 single point on a slab in our DFT code, with a search for lower electronic states, 4 runs (84 to 89 atoms): 30 to 527 s each on 16 vCPUs (AMD EPYC, Intel Xeon).", "a search for a fragment's poses with the learned potential PET-MAD (69 atoms): 256 s on 16 vCPUs (AMD EPYC).", "a search for a fragment's poses among spectators with the learned potential PET-MAD (89 atoms): 690 s on 16 vCPUs (Intel Xeon).", "r²SCAN+rVV10 single point on a slab in our DFT code, with a search for lower electronic states, 3 runs (84 to 89 atoms): 95 to 416 s each on 16 vCPUs (AMD EPYC, Intel Xeon).", "optB88-vdW single point on a slab in our DFT code, with a search for lower electronic states, 3 runs (84 to 89 atoms): 32 to 46 s each on 16 vCPUs (AMD EPYC).", "RPBE single point on a slab in our DFT code, with a search for lower electronic states, 3 runs (84 to 89 atoms): 28 to 55 s each on 16 vCPUs (AMD EPYC, Intel Xeon).", "rev-vdW-DF2 force constants of an adsorbate by finite differences in our DFT code (89 atoms): 721 s on 16 vCPUs (Intel Xeon).", "rev-vdW-DF2 relaxation with a molecule's height held in our DFT code, with the learned potential PET-MAD choosing the steps, 2 runs (89 atoms): 76 to 266 s each on 16 vCPUs (AMD EPYC, Intel Xeon)."]}